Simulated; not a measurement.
{"formula": "La3MgNi8", "space_group": "R3m", "property": "phonon-limited electrical resistivity", "method": {"name": "Harmonic phonons and their coupling to the electrons by linear response in r²SCAN, without spin–orbit coupling, and then the Boltzmann equation, whose result our own script scales to the converged plasma energy", "program": "dft", "known_error": "In our tests it gave 0.35 to 1.6 times the measured resistivities of 37 compounds, and typically 0.85 times."}, "notes": ["The mesh of phonons stands for a supercell 14 Å wide. The electrons' smearing of 0.4 eV, with which the phonons were calculated, can hide a weak charge-density wave. For the sums over the Fermi surface, the phonons and their coupling were interpolated onto a much denser mesh.", "The resistivity that is given without an axis is the inverse of the conductivity's mean over directions, the mean free path is a mean too, and the plasma energy a root mean square.", "The wire is a square one along the best of three directions at right angles, whose walls scatter every electron diffusely. Wires in other directions may differ: in our two tests on cubic metals, they gave up to 7% more in NiAl, and about twice as much in ReO₃.", "In our tests on 20 superconductors, λ in r²SCAN was typically 1.5 times the value inferred from experiment."], "caution": "Some of these results are doubtful; see the notes after them.", "structure": {"cell": {"a": 5.057, "c": 25.125}, "sites": [["La", "3a", 0, 0, 0], ["La", "3a", 0, 0, 0.1269], ["La", "3a", 0, 0, 0.5097], ["Mg", "3a", 0, 0, 0.6312], ["Ni", "3a", 0, 0, 0.3154], ["Ni", "3a", 0, 0, 0.8169], ["Ni", "9b", 0.1672, 0.8328, 0.9024], ["Ni", "9b", 0.1688, 0.8312, 0.3973]], "relaxed_in": "r²SCAN", "starting_structure": "a calculated one from the Alexandria database"}, "values": {"resistivity_300K_microohm_cm": 69, "resistivity_by_axis_300K_microohm_cm": {"a": 57, "c": 120}, "resistivity_rise_300K_percent_per_K": 0.35, "resistivity_77K_microohm_cm": 12, "resistivity_of_8nm_wire_along_best_of_three_axes_300K_microohm_cm": 81, "current_weighted_mean_free_path_300K_nm": 4.4, "drude_lifetime_300K_fs": 17, "electronic_thermal_conductivity_by_wiedemann_franz_300K_W_per_m_K": 11, "plasma_energy_eV": 2.0, "plasma_energy_by_axis_eV": {"a": 2.3, "c": 1.5}, "root_mean_square_fermi_speed_1e6_m_per_s": 0.22, "states_of_both_spins_at_fermi_level_per_eV_per_atom": 0.51, "electron_phonon_coupling_lambda": 0.25, "transport_electron_phonon_coupling": 0.26, "phonon_energy_below_which_half_of_the_transport_coupling_lies_meV": 15, "phonon_energy_below_which_half_of_the_resistivity_at_77K_lies_meV": 12}, "ground_state": {"method": "r²SCAN", "program": "dft", "energy_above_hull_meV_per_atom": 3, "magnetic_order": "none"}, "notes_on_the_results": {"notes": ["In μΩ cm, the resistivity is 1207 times the transport coupling, λ_tr, over the square of the plasma energy in eV, times 0.97 for how fully 300 K excites the phonons, and times 0.94 for the rest: the current favours the states that scatter least, and the bands change within kT of the Fermi level. The rise with temperature and the value at 77 K are by Ziman's formula, which at 77 K lay 10 to 80% above the full Boltzmann equation in our tests.", "The mean free path isn't scaled to the converged plasma energy, and its convergence with the mesh for the Fermi surface wasn't checked. With an eighth of the points on the mesh for the Fermi surface, the resistivity comes out 2% lower, and changes by up to 3% along single directions, and the wire's differs by 1%. The full mesh's density of states is within 3% of the converged one. The phonons' own mesh wasn't refined. At q = (0, 0, 1.5) and q = (0.5, 0, 0.5) in the reciprocal axes of the cell that is given, where a distortion would double the primitive cell, the phonons are merely interpolated, so an instability there could be missed."]}, "run_times": {"this_property": ["r²SCAN single point, 2 runs (12 atoms): 12 s (49 k-points) and 66 s (500 k-points) on 4 vCPUs (Intel Xeon).", "r²SCAN relaxation (12 atoms, 242 k-points, 2 steps): 5 s on 16 vCPUs (AMD EPYC).", "r²SCAN DFPT electron–phonon coupling with its ground state, Boltzmann resistivity and Eliashberg equations (12 atoms, 128 k-points, 16-point q-mesh, 3,456-point fine k- and q-mesh): 43 min on 60 vCPUs (Intel Xeon).", "Together these used 43 vCPU-hours."]}}